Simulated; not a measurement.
{"material": "amorphous Si₃₈B₃₄Al₂₈ oxide", "nominal_atomic_percent": {"Al": 10.41, "B": 12.64, "O": 62.83, "Si": 14.13}, "how_its_cells_were_made": "The learned potential PET-MAD-S 1.6 cooled 6 melts of about 100 atoms (starting temperature 4200 to 4500 K) at 120 K/ps, with its pressure corrected to DFT's, to 45% of their starting temperature, and then to 300 K in a few ps. VASP, in r²SCAN+rVV10 without spin, then relaxed each glass's atoms and volume at 0 K. Springs kept the hot anions from pairing. So fast a quench leaves more disorder than a real glass has, and the composition may really crystallise or unmix.", "caution": "Some of these results are doubtful; see the notes after them.", "cells": 6, "density": {"method": "The volume that VASP's r²SCAN+rVV10 gave after the learned potential's quench.", "known_error": "It was 4% from the measured density (root mean square) in 45 oxide glasses and dense films.", "caution": "Some of these results are doubtful; see the notes after them.", "g_per_cm3": 2.19, "notes_on_the_results": {"caution": ["In cell 3, 10% of the volume lies over 2.2 Å from any atom, where another cell of this glass has 3%. Such holes can put the density, the conductivity and the dielectric constants far under a dense film's."]}}, "thermal_conductivity": {"method": "Calculated by the harmonic theory of Allen and Feldman, in r²SCAN+rVV10 without spin, by our plane-wave PAW DFT code. That relaxed each cell's atoms again at its volume, to 0.003 eV/Å, and found its force constants by perturbation theory, at 500 eV and Γ. They were interpolated to 4×4×4 wavevectors, with the long-ranged forces of the Born charges. A mode's diffusivity sums its couplings to the others by the heat flux, and we gave that sum's delta function a Gaussian's standard deviation of 1.6 to 1.7 meV, which is four spacings of the lower half of the modes. The modes have Bose–Einstein statistics, and the structure is frozen at every temperature. Anharmonicity, the long free paths of sound waves, any electrons' heat and a film's interfaces are left out.", "known_error": "It usually reads low, and it failed its check on films. For about 55 bulk oxide glasses at room temperature, it gave a median 0.8 of the measured value, and 0.65 to 1.1 for eight in ten. About a quarter of those were measured as diffusivities, which we multiplied by our own heat capacities. For 19 oxide and nitride films the median was 0.8 too, but that range was 0.5 to 1.6, and it predicted the changes between one laboratory's films no better than assuming none. In–Zn and In–Ga–Zn oxides read 0.45 to 0.75, and no oxide of Hf or Zr could be checked. Other temperatures are nearly unchecked, and the cold values can be much lower still, as Si₃N₄'s was at 100 K.", "numerical_tests": "In tests on three to fourteen oxide cells each, other k-points, a higher cutoff or HSE06 moved the value at 300 K by under 2%. Twice the atoms moved Al₂O₃'s by 2%, and SiO₂'s by −1 ± 8%. VASP's force constants, with our own sum, agreed within 3% in two cells.", "at_300_k_w_per_m_k": 0.77, "its_standard_error_over_the_cells": 0.009, "by_cell_at_300_k_w_per_m_k": {"1": 0.777, "2": 0.792, "3": 0.729, "4": 0.778, "5": 0.764, "6": 0.782}, "thermal_diffusivity_at_300_k_mm2_per_s": 0.444, "by_temperature_w_per_m_k": {"100 K": 0.382, "150 K": 0.528, "200 K": 0.634, "250 K": 0.711, "300 K": 0.77, "400 K": 0.852, "500 K": 0.903, "600 K": 0.937}}, "minimum_thermal_conductivity": {"method": "Cahill and Pohl's formula, for comparison, with the speeds of sound from Voigt's averages of VASP's r²SCAN+rVV10 elastic constants. For those a learned potential proposed how the ions follow a strain.", "known_error": "For about 75 oxides and nitrides, the value at 300 K was a median 1.0 times the measured one, and 0.7 to 1.6 for eight in ten. Such cells' Young's moduli average about a fifth under the measured ones, so the speeds are probably a tenth low.", "longitudinal_and_transverse_speeds_km_per_s": [5.44, 3.16], "at_300_k_w_per_m_k": 1.0, "at_high_temperature_w_per_m_k": 1.1}, "thermodynamics": {"method": "Our harmonic sums over the same r²SCAN+rVV10 modes of our DFT code, at constant volume.", "known_error": "They weren't checked against measurements. They leave out anharmonicity, expansion, the glass transition and the configurational entropy.", "heat_capacity_j_per_g_k": {"100 K": 0.288, "150 K": 0.445, "200 K": 0.58, "250 K": 0.696, "300 K": 0.794, "400 K": 0.946, "500 K": 1.05, "600 K": 1.13}, "vibrational_entropy_at_300_k_j_per_k_and_mole_of_atoms": 14.0, "zero_point_energy_mev_per_atom": 109.0}, "vibrations": {"method": "Our sums over the same harmonic r²SCAN+rVV10 modes and Allen–Feldman diffusivities of our DFT code, with the cells pooled. A participation ratio is 1 where all atoms share a mode's energy equally.", "known_error": "They weren't checked against measurements. In four cells of various glasses, VASP's wavenumbers agreed within about 5 cm⁻¹ (root mean square). So small a cell describes the lowest band poorly, and overstates a localised mode's participation ratio.", "columns": ["per cent of the modes", "their mean diffusivity in mm²/s", "per cent of the conductivity at 300 K", "their mean participation ratio at Γ", "per cent of the infrared intensity at Γ, by the Born charges of every cell"], "by_wavenumber_per_cm": {"0 to 100": [6.4, 0.772, 18.9, 0.41, 0.1], "100 to 200": [11.7, 0.613, 26.8, 0.44, 0.4], "200 to 300": [11.1, 0.501, 19.3, 0.42, 1.6], "300 to 400": [11.3, 0.399, 14.0, 0.43, 3.7], "400 to 500": [9.3, 0.313, 7.8, 0.39, 5.4], "500 to 600": [7.2, 0.272, 4.4, 0.35, 4.5], "600 to 700": [8.3, 0.262, 4.0, 0.28, 6.7], "700 to 800": [7.2, 0.236, 2.5, 0.28, 6.6], "800 to 900": [4.8, 0.127, 0.7, 0.17, 6.9], "900 to 1000": [3.7, 0.089, 0.3, 0.12, 5.7], "1000 to 1100": [5.3, 0.119, 0.4, 0.13, 15.1], "1100 to 1200": [5.5, 0.187, 0.5, 0.14, 14.3], "1200 to 1300": [2.7, 0.13, 0.1, 0.08, 7.2], "1300 to 1400": [1.8, 0.154, 0.1, 0.06, 6.6], "1400 to 1500": [2.1, 0.164, 0.1, 0.07, 9.2], "1500 to 1600": [1.4, 0.148, 0.0, 0.05, 5.3], "1600 to 1700": [0.1, 0.019, 0.0, 0.03, 0.3], "2100 to 2200": [0.1, 0.021, 0.0, 0.02, 0.3]}}, "dielectric_response": {"method": "Perturbation theory in r²SCAN+rVV10 by our DFT code, on a shifted 2×2×2 mesh, with the ions' part from the harmonic modes at Γ. One soft mode can dominate that part in a cell, so these are medians over every cell.", "known_error": "These weren't themselves checked against measurements. In 356 oxide cells both constants were a median 2% above those of a method in VASP, whose static constant erred by about 25% against measured oxides. That one was 1.6 to 1.8 times too high for five of nine films with much La or Zr, and only 0.4 to 0.6 of the four highest measured constants, those of Nb₂O₅, SrTa₂O₆, LaLuO₃ and a bismuth borate.", "electronic_dielectric_constant": 2.21, "static_dielectric_constant": 4.25, "mean_born_charges_e": {"Al": 2.68, "B": 2.17, "O": -1.6, "Si": 3.18}}, "notes_on_the_results": {"caution": ["In these cells, as last relaxed in r²SCAN+rVV10 by our DFT code, boron has only two neighbours within 2 Å at 1 of 76 sites. The learned potential's fast quench often leaves such atoms, which a real glass needn't have. In r²SCAN+rVV10, cells with them typically have a harmonic mode at 1,800 to 2,100 cm⁻¹, which cells without them lack."]}, "run_times": ["r²SCAN+rVV10 relaxation, perturbation theory with a field and Allen–Feldman sums in our DFT code, 6 runs (97 to 102 atoms): 363 to 519 s each on 16 vCPUs (AMD EPYC)."]}